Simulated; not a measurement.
{"formula": "Sc2Te3", "space_group": "Fddd", "property": "phonon spectrum", "method": {"name": "harmonic phonons by finite displacements in r²SCAN+rVV10", "program": "The DFT code for the forces and phonopy 4.13 for the dynamical matrices, with our own scripts for the force constants, their interpolation and the sums", "known_error": "In our tests of r²SCAN on insulators without moments, the highest optical frequency at Γ, without any longitudinal shift, was typically 1.3% from the measured one (91 crystals) and the entropy at 298 K 1.2% (62), with nine in ten within about 6 and 4%, but one soft polar mode was 30% too low. Those tests had phonopy's usual interpolation, and not this one, which hasn't been tested against measurement. It's least sure for the softest sound waves, which it can make too stiff or too soft, and so for the displacements, above all in layers, chains or molecules."}, "notes": ["The force constants are from frozen waves at 5 distinct wavevectors, on a superlattice that is at least 14 Å across.", "The band gap in r²SCAN+rVV10 is too small for Born charges, so the LO–TO splitting is left out near Γ, and the top of each band of modes may be too low. So may the highest frequency, and any gap between the bands may be too wide or not be real.", "The sums over the modes are given whether or not the crystal survives to each temperature, and leave out anharmonicity and thermal expansion.", "An instability between the calculated wavevectors could be missed, as could a weak one to a uniform strain.", "The Debye temperature is that of a Debye spectrum with the same mean frequency, and can lie far from the usual one, which rests on the sound waves.", "Wavevectors q are in the reciprocal axes of the conventional cell. After ≡ comes the shortest equivalent one.", "The values leave out spin–orbit coupling.", "The remaining notes are on the crystal's structure and ground state.", "With spin–orbit coupling a gap in r²SCAN+rVV10 is usually too narrow, so it needn't be nearer the real one than the gap without."], "caution": "Some of these results are doubtful; see the notes after them.", "values": {"has_imaginary_modes": false, "highest_frequency_cm-1": 264, "optical_frequencies_at_gamma_cm-1": [46, 57, 59, 66, 67, 67, 74, 76, 78, 79, 81, 81, 82, 82, 87, 87, 88, 92, 94, 101, 102, 105, 108, 112, 112, 113, 115, 119, 121, 129, 135, 140, 141, 158, 161, 167, 170, 172, 174, 176, 176, 180, 180, 181, 182, 186, 188, 204, 207, 213, 228, 238, 238, 243, 248, 251, 254], "frequencies_at_zone_boundary_cm-1": {"q = (0, 0, 1)": [28, 28, 33, 33, 50, 50, 65, 65, 72, 72, 78, 78, 79, 79, 82, 82, 85, 85, 88, 88, 92, 92, 104, 104, 105, 105, 108, 108, 116, 116, 123, 123, 132, 132, 142, 142, 160, 160, 169, 169, 175, 175, 177, 177, 180, 180, 186, 186, 193, 193, 216, 216, 225, 225, 230, 230, 248, 248, 262, 262], "q = (1/2, 1/2, 1/2)": [42, 48, 52, 53, 59, 62, 63, 67, 70, 73, 73, 76, 77, 79, 81, 82, 84, 89, 90, 92, 94, 96, 102, 103, 103, 105, 111, 112, 118, 120, 121, 123, 125, 126, 128, 129, 167, 169, 170, 170, 174, 174, 179, 180, 180, 182, 183, 189, 200, 202, 207, 217, 220, 222, 232, 235, 240, 240, 246, 258], "q = (0, 1, 0)": [46, 46, 51, 51, 64, 64, 64, 64, 66, 66, 71, 71, 76, 76, 76, 76, 83, 83, 85, 85, 95, 95, 102, 102, 106, 106, 112, 112, 114, 114, 123, 123, 130, 130, 141, 141, 162, 162, 165, 165, 173, 173, 173, 173, 178, 178, 184, 184, 185, 185, 215, 215, 216, 216, 229, 229, 247, 247, 260, 260], "q = (1, 0, 0) ≡ (0, 1, 1)": [48, 48, 57, 57, 63, 63, 64, 64, 67, 67, 69, 69, 73, 73, 76, 76, 78, 78, 89, 89, 96, 96, 102, 102, 106, 106, 110, 110, 116, 116, 125, 125, 129, 129, 142, 142, 162, 162, 164, 164, 171, 171, 179, 179, 182, 182, 183, 183, 188, 188, 200, 200, 230, 230, 231, 231, 241, 241, 263, 263]}, "dispersion_cm-1": {"(ζ, 0, 0)": {"ζ = 0": [0, 0, 0, 46, 57, 59, 67, 67, 67, 74, 76, 78, 79, 81, 81, 82, 83, 87, 87, 88, 92, 94, 101, 102, 105, 108, 112, 112, 113, 115, 119, 121, 129, 135, 140, 141, 158, 161, 167, 170, 172, 174, 176, 176, 180, 180, 181, 182, 186, 188, 204, 207, 213, 228, 238, 238, 243, 248, 251, 254], "ζ = 1/2*": [41, 47, 53, 54, 54, 59, 61, 66, 67, 70, 72, 74, 76, 78, 80, 81, 82, 84, 86, 88, 89, 94, 100, 102, 105, 107, 110, 111, 118, 123, 125, 125, 126, 127, 140, 141, 160, 166, 169, 174, 178, 179, 180, 182, 184, 186, 188, 190, 195, 198, 204, 206, 208, 222, 237, 239, 244, 245, 245, 248], "ζ = 1": [48, 48, 57, 57, 63, 63, 64, 64, 67, 67, 69, 69, 73, 73, 76, 76, 78, 78, 89, 89, 96, 96, 102, 102, 106, 106, 110, 110, 116, 116, 125, 125, 129, 129, 142, 142, 162, 162, 164, 164, 171, 171, 179, 179, 182, 182, 183, 183, 188, 188, 200, 200, 230, 230, 231, 231, 241, 241, 263, 263]}, "(0, ζ, 0)": {"ζ = 0": [0, 0, 0, 46, 57, 59, 67, 67, 67, 74, 76, 78, 79, 81, 81, 82, 83, 87, 87, 88, 92, 94, 101, 102, 105, 108, 112, 112, 113, 115, 119, 121, 129, 135, 140, 141, 158, 161, 167, 170, 172, 174, 176, 176, 180, 180, 181, 182, 186, 188, 204, 207, 213, 228, 238, 238, 243, 248, 251, 254], "ζ = 1/2*": [29, 29, 50, 57, 59, 62, 63, 66, 67, 69, 73, 76, 78, 80, 82, 84, 84, 90, 90, 94, 97, 99, 102, 103, 104, 108, 109, 112, 113, 113, 114, 121, 129, 129, 130, 133, 161, 170, 170, 171, 172, 172, 176, 177, 178, 181, 184, 186, 190, 193, 195, 197, 223, 225, 230, 240, 245, 248, 252, 257], "ζ = 1": [46, 46, 51, 51, 64, 64, 64, 64, 66, 66, 71, 71, 76, 76, 76, 76, 83, 83, 85, 85, 95, 95, 102, 102, 106, 106, 112, 112, 114, 114, 123, 123, 130, 130, 141, 141, 162, 162, 165, 165, 173, 173, 173, 173, 178, 178, 184, 184, 185, 185, 215, 215, 216, 216, 229, 229, 247, 247, 260, 260]}, "(0, 0, ζ)": {"ζ = 0": [0, 0, 0, 46, 57, 59, 67, 67, 67, 74, 76, 78, 79, 81, 81, 82, 83, 87, 87, 88, 92, 94, 101, 102, 105, 108, 112, 112, 113, 115, 119, 121, 129, 135, 140, 141, 158, 161, 167, 170, 172, 174, 176, 176, 180, 180, 181, 182, 186, 188, 204, 207, 213, 228, 238, 238, 243, 248, 251, 254], "ζ = 1/2*": [14, 16, 26, 39, 48, 61, 66, 67, 72, 74, 74, 76, 78, 79, 81, 83, 84, 86, 88, 88, 91, 93, 102, 103, 105, 107, 110, 110, 114, 116, 121, 123, 130, 135, 142, 142, 158, 161, 167, 171, 174, 174, 176, 178, 180, 181, 183, 186, 187, 197, 207, 209, 216, 230, 233, 235, 235, 254, 257, 259], "ζ = 1": [28, 28, 33, 33, 50, 50, 65, 65, 72, 72, 78, 78, 79, 79, 82, 82, 85, 85, 88, 88, 92, 92, 104, 104, 105, 105, 108, 108, 116, 116, 123, 123, 132, 132, 142, 142, 160, 160, 169, 169, 175, 175, 177, 177, 180, 180, 186, 186, 193, 193, 216, 216, 225, 225, 230, 230, 248, 248, 262, 262]}}, "density_of_states": {"bin_width_cm-1": 20, "percent_of_modes": [0, 2, 6, 17, 12, 13, 9, 1, 13, 10, 5, 6, 6, 0]}, "mean_frequency_cm-1": 134, "mean_frequency_by_element_cm-1": {"Sc": 181, "Te": 102}, "debye_temperature_of_the_mean_frequency_K": 257, "widest_gap_cm-1": 15, "branch_groups": [{"branches": 36, "range_cm-1": [0, 143], "kinetic_energy_percent": {"Te": 89, "Sc": 11}}, {"branches": 24, "range_cm-1": [158, 264], "kinetic_energy_percent": {"Sc": 83, "Te": 17}}], "zero_point_energy_meV_per_atom": 24.9, "vibrational_free_energy_meV_per_atom": {"50 K": 24, "100 K": 18, "200 K": -6, "298 K": -41, "600 K": -194, "1000 K": -456}, "vibrational_entropy_J_per_K_mol_atoms": {"50 K": 5.6, "100 K": 15.5, "200 K": 29.9, "298 K": 39.3, "600 K": 56.4, "1000 K": 69.0}, "isochoric_heat_capacity_J_per_K_mol_atoms": {"50 K": 10.1, "100 K": 18.2, "200 K": 22.8, "298 K": 23.9, "600 K": 24.7, "1000 K": 24.9}, "isochoric_specific_heat_at_298_K_J_per_g_K": 0.253, "mean_on_site_force_constant_N_per_m": {"Sc": 95, "Te": 92}, "rms_displacement_along_one_axis_at_298_K_Å": {"Sc": 0.102, "Te": 0.097}, "rms_displacement_along_one_axis_at_0_K_Å": {"Sc": 0.05, "Te": 0.039}, "rms_displacement_by_axis_at_298_K_Å": {"Sc": {"a": 0.104, "b": 0.102, "c": 0.101}, "Te": {"a": 0.097, "b": 0.097, "c": 0.097}}}, "structure": {"origin_choice": 2, "cell": {"a": 8.255, "b": 11.661, "c": 24.681}, "sites": [["Sc", "16g", 0.125, 0.125, 0.0428], ["Sc", "16g", 0.125, 0.125, 0.3746], ["Te", "16e", 0.378, 0.125, 0.125], ["Te", "32h", 0.1247, 0.3749, 0.5419]], "relaxed_in": "r²SCAN+rVV10", "starting_structure": "a measured one from the Crystallography Open Database"}, "ground_state": {"method": "r²SCAN+rVV10", "program": "dft", "energy_above_hull_meV_per_atom": 0, "magnetic_order": "none"}, "notes_on_the_results": {"notes": ["For the interpolation, each force constant is shared among its pair's periodic images, with weights that fall as the seventh power of their distance, and the shares are then adjusted to meet Born and Huang's conditions of rotational invariance and zero stress. That leaves the modes at the superlattice's own wavevectors as they were calculated.", "With so small a gap the electrons are smeared by 0.15 eV, as a metal's are, which can put some of them across it.", "The zone's boundary is listed only where a wave doubles the cell. The softest mode there has 81% of its kinetic energy on Te and 19% on Sc, and moves the atoms mostly along b.", "The dispersion's lines are in the reciprocal axes of the conventional cell, and run from Γ up to the wave that doubles the primitive cell. A point with * is interpolated, which is least sure for the lowest branches, and can make a real mode imaginary, or an imaginary one real. Without the LO–TO splitting, its longitudinal modes may be too low at ζ = 0, and any interpolated point is less sure.", "The remaining notes are on the crystal's structure and ground state.", "In r²SCAN+rVV10, a gap as narrow as this crystal's is often half the real one, or less."]}, "run_times": {"this_property": ["r²SCAN+rVV10 single point, 75 runs: from 18 s (20 atoms, 96 k-points) to 3.5 min (40 atoms, 48 k-points) on 16 vCPUs (AMD EPYC), summing to 2.2 h.", "phonopy, phonon spectrum and thermal properties from given force constants (20 atoms): 2 s on 4 vCPUs (Intel Xeon).", "phonopy, phonon spectrum and thermal properties from given force constants (20 atoms): 4 s on 1 vCPU (Intel Xeon).", "phonopy, phonon density of states from given force constants (20 atoms): 1 s on 1 vCPU (Intel Xeon).", "phonopy, phonon dispersion from given force constants (20 atoms): 1 s on 1 vCPU (Intel Xeon).", "Together these used 35 vCPU-hours."]}}